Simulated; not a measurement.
{"formula": "In2AsP", "space_group": "R3m", "property": "effective masses", "method": {"name": "r²SCAN+rVV10 without spin–orbit coupling or phonons, as the bare bands' conductivity masses, averaged over each edge's carriers at 300 K", "program": "The DFT code and BoltzTraP2 26.3.1", "known_error": "In our tests against HSE06 with spin–orbit coupling, r²SCAN's mean masses were 8% off for the electrons of 12 semiconductors and 13% off for the holes of nine, which were mostly too light."}, "notes": ["A carrier's mass is the harmonic mean over directions.", "The distance to the next band is the least at one k-point, among the states within 0.1 eV of the edge.", "A density-of-states mass gives the effective density of states at 300 K, and can lie under the conductivity mass where a band isn't parabolic.", "Spin–orbit coupling on its heavy atoms can change the masses markedly.", "Spin–orbit coupling splits a degenerate valence top, and can make the holes' density-of-states mass lighter."], "caution": "The crystal's structure or ground state is in some doubt; see the notes after the results.", "structure": {"cell": {"a": 4.23, "c": 20.728}, "sites": [["In", "3a", 0, 0, 0], ["In", "3a", 0, 0, 0.4955], ["As", "3a", 0, 0, 0.6224], ["P", "3a", 0, 0, 0.1231]], "relaxed_in": "r²SCAN+rVV10", "starting_structure": "a calculated one from the Alexandria database"}, "values": {"electron_mass_mₑ": 0.049, "electron_masses_by_direction_mₑ": {"in the ab plane": 0.048, "along c": 0.052}, "electron_density_of_states_mass_mₑ": 0.044, "effective_density_of_conduction_states_at_300_K_per_cm3": 2.3e+17, "conduction_bottom_at": "Γ", "distance_to_the_next_conduction_band_eV": 0.88, "hole_mass_mₑ": 0.41, "hole_masses_by_direction_mₑ": {"in the ab plane": 0.32, "along c": 0.97}, "hole_density_of_states_mass_mₑ": 0.99, "effective_density_of_valence_states_at_300_K_per_cm3": 2.5e+19, "valence_top_at": "Γ", "distance_to_the_next_valence_band_eV": 0.0}, "ground_state": {"method": "r²SCAN+rVV10", "program": "dft", "energy_above_hull_meV_per_atom": 6, "magnetic_order": "none"}, "notes_on_the_results": {"notes": ["Two bands meet at the valence top.", "The remaining notes are on the crystal's structure and ground state.", "At its size, the gap in r²SCAN+rVV10 is typically 20 to 40% too narrow, by our tests, and can be under half the real one."]}, "run_times": {"this_property": ["r²SCAN+rVV10 single point with band energies, 6 runs (4 atoms, 242 k-points): from 7 s (bands at 58 k-points) to 18 s (bands at 320 k-points) on 4 vCPUs (AMD EPYC), summing to 73 s.", "BoltzTraP2, band interpolation and Boltzmann transport (4 atoms, 4 bands, 695 irreducible k-points): 30 s on 4 vCPUs (Intel Xeon).", "Together these used 6.9 vCPU-minutes."]}}